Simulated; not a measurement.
{"formula": "C5H9N2O8Y", "space_group": "C222_1", "property": "electric field gradients and quadrupole couplings", "method": {"name": "r²SCAN+rVV10", "program": "dft", "known_error": "In our tests on 74 crystals, 83 quadrupole couplings of various elements lay typically 10% from the measured ones, and within 25% four times in five, though small ones can be far off."}, "notes": ["The gradients are for atoms at rest. Vzz is the tensor's principal value of largest size. A coupling is the size of eQVzz/h, for the isotope's tabulated quadrupole moment Q (Stone, IAEA, INDC(NDS)-0833, 2021). A site's number counts its element's sites in the structure's order.", "Our tests had no ²H, and no ¹⁴N in a molecule. Where water or a CH₃, NH₃ or NH₄ group turns, a measured coupling is an average, and can be far smaller.", "The remaining notes are on the crystal's structure and ground state.", "The gap in r²SCAN+rVV10 is typically 20 to 30% too narrow, by our tests."], "values": {"sites": {"N": {"Vzz_1e21_V_per_m2": -5.05, "asymmetry": 0.48, "Vzz_axis": "at 89° to the line to its nearest atom, an H", "isotope": "14N", "quadrupole_coupling_size_MHz": 2.5, "highest_NQR_line_MHz": 2.17}, "H1": {"Vzz_1e21_V_per_m2": 2.52, "asymmetry": 0.01, "isotope": "2H", "quadrupole_coupling_size_MHz": 0.174, "highest_NQR_line_MHz": 0.131}, "H2": {"Vzz_1e21_V_per_m2": 2.5, "asymmetry": 0.03, "isotope": "2H", "quadrupole_coupling_size_MHz": 0.173, "highest_NQR_line_MHz": 0.131}, "H3": {"Vzz_1e21_V_per_m2": 2.53, "asymmetry": 0.02, "isotope": "2H", "quadrupole_coupling_size_MHz": 0.175, "highest_NQR_line_MHz": 0.132}, "H4": {"Vzz_1e21_V_per_m2": 3.14, "asymmetry": 0.14, "isotope": "2H", "quadrupole_coupling_size_MHz": 0.217, "highest_NQR_line_MHz": 0.17}, "H5": {"Vzz_1e21_V_per_m2": 2.52, "asymmetry": 0.04, "isotope": "2H", "quadrupole_coupling_size_MHz": 0.174, "highest_NQR_line_MHz": 0.132}, "H6": {"Vzz_1e21_V_per_m2": 3.13, "asymmetry": 0.14, "isotope": "2H", "quadrupole_coupling_size_MHz": 0.216, "highest_NQR_line_MHz": 0.17}, "Y": {"Vzz_1e21_V_per_m2": 4.25, "asymmetry": 0.76}, "C1": {"Vzz_1e21_V_per_m2": 4.27, "asymmetry": 0.46}, "C2": {"Vzz_1e21_V_per_m2": 4.31, "asymmetry": 0.61}, "C3": {"Vzz_1e21_V_per_m2": 4.3, "asymmetry": 0.44}, "C4": {"Vzz_1e21_V_per_m2": 4.15, "asymmetry": 0.41}, "O1": {"Vzz_1e21_V_per_m2": -13.2, "asymmetry": 0.48, "isotope": "17O", "quadrupole_coupling_size_MHz": 8.14, "highest_NQR_line_MHz": 2.34}, "O2": {"Vzz_1e21_V_per_m2": -11.8, "asymmetry": 0.55, "isotope": "17O", "quadrupole_coupling_size_MHz": 7.32, "highest_NQR_line_MHz": 2.08}, "O3": {"Vzz_1e21_V_per_m2": -12.0, "asymmetry": 0.54, "isotope": "17O", "quadrupole_coupling_size_MHz": 7.44, "highest_NQR_line_MHz": 2.12}, "O4": {"Vzz_1e21_V_per_m2": -12.3, "asymmetry": 0.57, "isotope": "17O", "quadrupole_coupling_size_MHz": 7.59, "highest_NQR_line_MHz": 2.15}}}, "structure": {"cell": {"a": 6.623, "b": 18.414, "c": 8.37}, "sites": [["N", "8c", 0.1401, 0.0604, 0.3333], ["H", "4a", 0.2567, 0, 0], ["H", "4b", 0, 0.1524, 0.25], ["H", "4b", 0, 0.8132, 0.25], ["H", "8c", 0.1586, 0.0054, 0.3275], ["H", "8c", 0.1954, 0.2101, 0.0503], ["H", "8c", 0.237, 0.0911, 0.3996], ["Y", "4b", 0, 0.3568, 0.25], ["C", "4a", 0.4234, 0, 0], ["C", "4b", 0, 0.0933, 0.25], ["C", "4b", 0, 0.873, 0.25], ["C", "8c", 0.2297, 0.2565, 0.971], ["O", "8c", 0.0141, 0.4495, 0.0699], ["O", "8c", 0.1651, 0.0951, 0.7738], ["O", "8c", 0.1748, 0.3183, 0.0161], ["O", "8c", 0.1787, 0.2559, 0.3426]], "relaxed_in": "r²SCAN+rVV10", "starting_structure": "a measured one from the Crystallography Open Database"}, "ground_state": {"method": "r²SCAN+rVV10", "program": "dft", "energy_above_hull_meV_per_atom": 124, "magnetic_order": "none"}, "notes_on_the_results": {"notes": ["By Löwdin's projections, N's p orbital along the axis of Vzz holds 1.57 electrons, and the two across it 1.30 each on average. These counts move charge from anions to cations, so they compare only between sites with like neighbours, and to about 0.03 electron. In our tests such counts followed large changes of a gradient, but not always those of about 10%."]}, "run_times": {"this_property": ["r²SCAN+rVV10 single point with electric field gradients (50 atoms, 72 k-points): 24 s on 16 vCPUs (AMD EPYC).", "r²SCAN+rVV10 single point (50 atoms, 72 k-points): 35 s on 16 vCPUs (AMD EPYC).", "Together these used 16 vCPU-minutes."]}}